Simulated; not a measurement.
{"formula": "Na6AuBr8", "space_group": "I4/mmm", "property": "orbital make-up of the electronic states", "method": {"name": "r²SCAN+rVV10, with Löwdin's projections of the states", "program": "our DFT code", "known_error": "In our tests on 61 crystals, our DFT code and VASP agreed within 0.05 eV on a centre and 1 point on a share nine times in ten, but another choice of orbitals often changes a share by 10 to 60% of itself, and typically moves a centre by 0.1 eV, or by 0.3 for an early metal's d and 0.7 for a metal's p."}, "notes": ["Our DFT code projects the states on free atoms' orbitals, made orthogonal by Löwdin's method, and our own script averages over energy, so counts and shares are approximate.", "A shell's centre is the mean energy of the middle 80% of its filled states, over all its element's atoms, and its marks are the means around their 10% and 90% points. Its count includes its share of the bonds, so a formally empty shell has one too.", "Energies are from the valence-band top, and states are counted down to −12 eV, or −17 for Br 4p. A shell may have gaps between its marks, so its centre is a mean and needn't be a level. Weight in a distant band can pull a mark far out, and the centre too.", "The shares of the highest filled and the lowest empty state are means over any states that are degenerate with them. Those within 0.3 eV can differ, since a flatter band nearby can outweigh that state.", "The rest of the states lies in shells that aren't named, such as most elements' outer s, or in no orbital, as between the atoms. Most metals' empty p shells aren't projected on, so their neighbours' counts and shares take in part of that weight.", "These states are calculated without spin–orbit coupling, which would split Au 5d and Br 4p.", "The remaining notes are on the crystal's structure and ground state.", "Without a U, the gap in r²SCAN+rVV10 of a compound with moments on an open d shell can be several times too narrow.", "r²SCAN+rVV10 can choose the wrong magnetic order, or give one to a crystal that really has none."], "structure": {"cell": {"a": 8.216, "c": 11.886}, "sites": [["Na", "4c", 0, 0.5, 0], ["Na", "8f", 0.25, 0.25, 0.25], ["Au", "2a", 0, 0, 0], ["Br", "4d", 0, 0.5, 0.25], ["Br", "4e", 0, 0, 0.2785], ["Br", "8h", 0.2245, 0.2245, 0]], "relaxed_in": "r²SCAN+rVV10", "starting_structure": "a calculated one from the Alexandria database"}, "values": {"filled_shells": {"Au 5d": {"electrons_per_atom": 9.5, "centre_eV": -3.34, "lower_mark_eV": -4.9, "upper_mark_eV": -1.3}, "Br 4p": {"electrons_per_atom": 5.6, "centre_eV": -2.25, "lower_mark_eV": -3.8, "upper_mark_eV": -1.2}}, "shares_within_0.3_eV_of_the_valence_band_top_percent": {"Br 4p": 69, "Au 5d": 29, "the rest": 2}, "shares_within_0.3_eV_of_the_conduction_band_bottom_percent": {"Br 4p": 60, "Au 5d": 37, "the rest": 3}, "shares_of_the_highest_filled_state_percent": {"Br 4p": 71, "Au 5d": 27, "the rest": 2}, "shares_of_the_lowest_empty_state_percent": {"Br 4p": 60, "Au 5d": 37, "the rest": 3}}, "ground_state": {"method": "r²SCAN+rVV10", "program": "our DFT code", "energy_above_hull_meV_per_atom": 39, "magnetic_order": "antiferromagnetic"}, "notes_on_the_results": {"notes": ["The remaining notes are on the crystal's structure and ground state.", "The crystal's relaxation began in space group Fm-3m with 15 atoms in the primitive cell, and didn't keep that symmetry."]}, "run_times": {"this_property": ["Our DFT code, r²SCAN+rVV10 single point with density of states (30 atoms, 48 k-points, 245-point k-mesh for the density of states, spin-polarised): 2.3 min on 16 vCPUs (Intel Xeon)."]}}